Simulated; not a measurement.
{"formula": "ReGaGe", "space_group": "I4mm", "property": "spin–orbit splittings at the band edges", "method": {"name": "r²SCAN with spin–orbit coupling", "program": "dft", "known_error": "In our tests on 11 semiconductors with no atom heavier than tellurium, r²SCAN's split-off energies were typically 5% under the measured ones (in Carrier and Wei, arXiv:cond-mat/0403409), while its gaps are usually too narrow, and its spin splittings have had only one test against measurement (Sakano et al., arXiv:1205.3005)."}, "notes": ["The bands, and so the gap, were made self-consistent with spin–orbit coupling, with no atom moved.", "The remaining notes are on the crystal's structure and ground state.", "In an intermetallic compound, boride, carbide or silicide of a transition metal, the gap in r²SCAN can be too wide as well as too narrow."], "structure": {"cell": {"a": 3.258, "c": 8.144}, "sites": [["Re", "2a", 0, 0, 0], ["Ga", "2a", 0, 0, 0.331], ["Ge", "2a", 0, 0, 0.6571]], "relaxed_in": "r²SCAN", "starting_structure": "a calculated one, made by putting other elements into a structure from the Materials Project or the Crystallography Open Database and relaxing it with the learned potential PET-OMat"}, "values": {"r²SCAN_gap_without_the_coupling_eV": 0.09, "r²SCAN_gap_with_the_coupling_eV": 0.0}, "ground_state": {"method": "r²SCAN", "program": "dft", "energy_above_hull_meV_per_atom": 35, "magnetic_order": "none"}, "notes_on_the_results": {"notes": ["With the coupling any gap is under 0.05 eV in this functional, so there are no band edges to tell of.", "HSE06 with the coupling keeps a gap, of 0.29 eV."]}, "run_times": {"this_property": ["r²SCAN+SOC single point with band energies (3 atoms, 400 k-points, with a search for the band edges over many further k-points): 10 s on 4 vCPUs (AMD EPYC)."]}}